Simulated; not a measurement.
{"material": "amorphous Ga₀.₉Ta₀.₁O₁.₆ on monolayer MoSe₂", "family": "amorphous insulators on monolayer channels", "design": {"channel": "MoSe2", "host": "Ga", "guest": "Ta", "share": 0.1, "nitrogen": 0}, "what": "one cell of amorphous Ga₀.₉Ta₀.₁O₁.₆", "formula": "Ga41Ta5O74", "method": "Quenched from the melt with the learned potential PET-MAD, which also gave the vibrations, and relaxed with its cell in r²SCAN (our DFT code). The gap with vibrations is from one snapshot, so its difference from the gap at rest is noisy. A gap is at Γ. It passes over one filled level for every 20 anions, and up to as many empty ones that are spread over fewer than ten atoms. The optical permittivity is from r²SCAN in VASP.", "check_against_measurements": {"summary": "This method failed its check, against 20 barriers for holes by photoemission on MoS₂ and WS₂ of one or more layers. A change of insulator was 1.31 eV off (root mean square), where 0.5 was allowed and predicting no change gives 1.28. The values were 1.0 eV off, and the worst, one each of TiO₂ and ZnO, 2.5 eV. Three changes of channel on silica were 0.95 eV off, against 0.57. Six conduction edges by internal photoemission were from 0.4 eV too low to 1.4 eV too high. These figures are from before hydrogen was tethered to the anions in the melt. The channel's gap, which the barrier for electrons subtracts, is unchecked, as are the density, the permittivity and the bonds.", "properties": {}}, "caveats": ["By our own rule, a cell is partly crystallised if its cations' strongest Bragg peak is over half a perfect crystal's. Glassy ones have 0.15 to 0.4 of it, and some lie between.", "The hybrid's gaps of these glasses can miss those of real films by about 2 eV either way. Silica's is 9.9 eV against a measured 8.9 (Afanas'ev and Stesmans, 2000)."], "quench_ps": 15.0, "partly_crystallised": false, "density_g_cm3": 5.46, "optical_permittivity_zz": 3.508, "gap_ev": {"r2scan": 3.013, "hse06": 4.163, "dielectric_dependent_pbe0": 5.256, "dielectric_dependent_pbe0_with_vibrations": 5.026}, "cations": {"Ga": {"anions_around": 4.512, "median_bond_angstrom": 1.888}, "Ta": {"anions_around": 5.6, "median_bond_angstrom": 1.973}}, "largest_force_left_ev_angstrom": 0.032, "structure_from_learned_potential": {"lattice_angstrom": [[11.474, 0.0, 0.0], [0.0, 11.474, 0.0], [0.0, 0.0, 11.474]], "sites_fractional": [["O", 0.9382, 0.4953, 0.546], ["O", 0.5221, 0.2682, 0.87], ["O", 0.7313, 0.4595, 0.7038], ["O", 0.3181, 0.1862, 0.6544], ["O", 0.202, 0.6054, 0.1154], ["O", 0.743, 0.6846, 0.5728], ["O", 0.1691, 0.7541, 0.4992], ["Ga", 0.7211, 0.048, 0.0564], ["O", 0.3555, 0.1167, 0.9057], ["O", 0.5574, 0.4744, 0.8464], ["O", 0.9702, 0.6511, 0.3816], ["O", 0.7205, 0.0594, 0.8898], ["O", 0.9888, 0.9263, 0.4277], ["O", 0.1432, 0.3554, 0.5875], ["Ga", 0.0643, 0.7846, 0.3837], ["O", 0.3157, 0.3829, 0.7644], ["Ga", 0.5305, 0.9793, 0.4148], ["Ga", 0.2727, 0.9838, 0.9573], ["O", 0.8034, 0.8937, 0.3089], ["Ta", 0.7352, 0.8076, 0.1898], ["O", 0.4613, 0.8877, 0.3028], ["Ga", 0.0786, 0.1686, 0.1333], ["Ga", 0.8943, 0.0291, 0.5142], ["Ga", 0.6703, 0.0867, 0.6082], ["Ga", 0.7724, 0.5729, 0.0525], ["Ta", 0.6234, 0.7812, 0.6089], ["Ga", 0.5182, 0.1027, 0.8797], ["O", 0.76, 0.506, 0.4143], ["O", 0.0251, 0.1228, 0.5233], ["Ga", 0.1614, 0.4466, 0.1425], ["Ga", 0.0401, 0.4607, 0.6607], ["Ga", 0.6031, 0.6299, 0.8443], ["O", 0.1408, 0.2109, 0.8513], ["O", 0.1819, 0.1908, 0.3894], ["Ta", 0.9217, 0.5011, 0.344], ["Ta", 0.3214, 0.3696, 0.6031], ["Ga", 0.4734, 0.8358, 0.0365], ["O", 0.0168, 0.5233, 0.1987], ["O", 0.7778, 0.1246, 0.4542], ["O", 0.9366, 0.1801, 0.8487], ["Ga", 0.597, 0.3549, 0.7391], ["O", 0.5593, 0.0716, 0.0362], ["Ga", 0.9396, 0.9426, 0.227], ["O", 0.7975, 0.4393, 0.2187], ["O", 0.3726, 0.3085, 0.4354], ["Ga", 0.5004, 0.1376, 0.1699], ["O", 0.6883, 0.8383, 0.7562], ["O", 0.042, 0.6945, 0.9609], ["O", 0.64, 0.7126, 0.2761], ["Ga", 0.7211, 0.1725, 0.3132], ["Ga", 0.0331, 0.318, 0.9089], ["O", 0.5041, 0.7507, 0.497], ["Ga", 0.8297, 0.3304, 0.0867], ["Ga", 0.0485, 0.6727, 0.1263], ["O", 0.2034, 0.9299, 0.3429], ["O", 0.2591, 0.4352, 0.2846], ["O", 0.4249, 0.7196, 0.1442], ["O", 0.3882, 0.4651, 0.0297], ["Ga", 0.7846, 0.5319, 0.5724], ["O", 0.989, 0.3558, 0.3711], ["O", 0.3211, 0.5155, 0.5374], ["Ga", 0.6488, 0.465, 0.2965], ["Ga", 0.339, 0.786, 0.5067], ["O", 0.4948, 0.6935, 0.941], ["O", 0.1337, 0.5707, 0.7282], ["O", 0.5241, 0.6919, 0.7173], ["O", 0.6304, 0.5, 0.0825], ["Ga", 0.3497, 0.5281, 0.3765], ["Ga", 0.1479, 0.7191, 0.6534], ["O", 0.818, 0.0239, 0.6572], ["O", 0.0392, 0.8081, 0.2179], ["O", 0.5027, 0.36, 0.6076], ["O", 0.1229, 0.0541, 0.0323], ["O", 0.9756, 0.2669, 0.0582], ["Ga", 0.2913, 0.2294, 0.8138], ["O", 0.3442, 0.9361, 0.0949], ["O", 0.6976, 0.2269, 0.6968], ["Ga", 0.8157, 0.4622, 0.8488], ["O", 0.017, 0.7791, 0.7114], ["Ga", 0.3253, 0.9604, 0.2502], ["O", 0.3027, 0.7669, 0.6711], ["O", 0.1574, 0.9398, 0.8499], ["Ga", 0.1075, 0.0461, 0.3924], ["O", 0.7631, 0.1881, 0.1544], ["O", 0.8365, 0.9472, 0.0997], ["O", 0.7433, 0.3224, 0.9284], ["Ta", 0.5284, 0.3947, 0.0012], ["O", 0.5976, 0.0721, 0.2853], ["Ga", 0.144, 0.5777, 0.8932], ["O", 0.96, 0.4098, 0.7904], ["O", 0.9321, 0.9394, 0.8787], ["Ga", 0.3508, 0.6221, 0.0427], ["O", 0.6403, 0.9342, 0.5293], ["Ga", 0.0398, 0.8225, 0.8593], ["O", 0.8395, 0.6929, 0.1305], ["O", 0.1297, 0.4386, 0.9705], ["O", 0.0129, 0.0824, 0.2549], ["O", 0.4035, 0.8896, 0.8922], ["O", 0.2802, 0.6622, 0.8988], ["O", 0.628, 0.8655, 0.0779], ["O", 0.6345, 0.309, 0.3542], ["Ga", 0.5259, 0.2828, 0.4655], ["Ga", 0.4805, 0.7154, 0.2999], ["Ga", 0.0488, 0.0668, 0.8843], ["Ga", 0.7978, 0.9402, 0.7965], ["O", 0.3348, 0.6885, 0.3666], ["Ga", 0.4147, 0.0667, 0.6207], ["O", 0.1881, 0.2821, 0.1572], ["O", 0.3622, 0.1264, 0.2482], ["Ga", 0.2834, 0.2696, 0.294], ["O", 0.5351, 0.1292, 0.512], ["O", 0.5351, 0.049, 0.7268], ["O", 0.5061, 0.5309, 0.3247], ["Ga", 0.0702, 0.2679, 0.4739], ["Ga", 0.7836, 0.1979, 0.8298], ["O", 0.5201, 0.2878, 0.1247], ["O", 0.754, 0.6138, 0.8915], ["Ga", 0.3881, 0.7497, 0.8084], ["O", 0.8817, 0.4689, 0.0043], ["O", 0.3866, 0.9527, 0.5147]]}, "structure_after_r2scan": {"lattice_angstrom": [[11.714, 0.043, -0.02], [0.043, 11.456, 0.002], [-0.02, 0.002, 11.211]], "sites_fractional": [["O", 0.9332, 0.4929, 0.543], ["O", 0.5218, 0.2707, 0.8739], ["O", 0.7292, 0.4604, 0.7011], ["O", 0.3172, 0.1895, 0.6552], ["O", 0.2082, 0.606, 0.1174], ["O", 0.7403, 0.6852, 0.5666], ["O", 0.1684, 0.7476, 0.4938], ["Ga", 0.7131, 0.0399, 0.0555], ["O", 0.351, 0.1191, 0.9083], ["O", 0.562, 0.4764, 0.8527], ["O", 0.9646, 0.652, 0.3813], ["O", 0.7243, 0.0567, 0.8893], ["O", 0.9931, 0.9267, 0.4435], ["O", 0.1458, 0.3603, 0.5866], ["Ga", 0.0543, 0.7843, 0.3895], ["O", 0.3142, 0.3855, 0.7702], ["Ga", 0.5261, 0.9812, 0.4144], ["Ga", 0.2712, 0.9822, 0.9534], ["O", 0.8162, 0.8947, 0.3107], ["Ta", 0.7372, 0.8086, 0.1963], ["O", 0.4572, 0.8913, 0.3012], ["Ga", 0.0802, 0.1664, 0.1334], ["Ga", 0.8922, 0.0327, 0.5154], ["Ga", 0.6683, 0.0876, 0.6049], ["Ga", 0.7757, 0.5623, 0.0611], ["Ta", 0.6232, 0.781, 0.6075], ["Ga", 0.5093, 0.1062, 0.8793], ["O", 0.7594, 0.5082, 0.4049], ["O", 0.0172, 0.1298, 0.5243], ["Ga", 0.1639, 0.4459, 0.1434], ["Ga", 0.0402, 0.4645, 0.6568], ["Ga", 0.6063, 0.6333, 0.8474], ["O", 0.1379, 0.2124, 0.8496], ["O", 0.1807, 0.1885, 0.3921], ["Ta", 0.9219, 0.5006, 0.3402], ["Ta", 0.3215, 0.3728, 0.605], ["Ga", 0.4751, 0.8398, 0.039], ["O", 0.023, 0.5258, 0.1963], ["O", 0.7731, 0.1244, 0.455], ["O", 0.9376, 0.1804, 0.8379], ["Ga", 0.5985, 0.3558, 0.7415], ["O", 0.5539, 0.069, 0.0337], ["Ga", 0.9416, 0.9425, 0.2147], ["O", 0.8065, 0.4299, 0.2151], ["O", 0.3716, 0.3065, 0.4372], ["Ga", 0.4962, 0.1342, 0.1705], ["O", 0.6911, 0.833, 0.7589], ["O", 0.0502, 0.6962, 0.9609], ["O", 0.6396, 0.7271, 0.2903], ["Ga", 0.7164, 0.1725, 0.3113], ["Ga", 0.0315, 0.3201, 0.9064], ["O", 0.5016, 0.753, 0.4963], ["Ga", 0.8324, 0.3212, 0.083], ["Ga", 0.0604, 0.6739, 0.1282], ["O", 0.202, 0.9323, 0.3465], ["O", 0.264, 0.4342, 0.2824], ["O", 0.4326, 0.7197, 0.1472], ["O", 0.3905, 0.4681, 0.0342], ["Ga", 0.7821, 0.5323, 0.5667], ["O", 0.9969, 0.3597, 0.367], ["O", 0.3228, 0.5178, 0.5368], ["Ga", 0.6477, 0.4643, 0.2869], ["Ga", 0.3365, 0.789, 0.504], ["O", 0.4966, 0.6975, 0.9411], ["O", 0.1377, 0.5688, 0.726], ["O", 0.526, 0.6915, 0.7162], ["O", 0.6317, 0.4939, 0.1011], ["Ga", 0.353, 0.5304, 0.373], ["Ga", 0.152, 0.7172, 0.6514], ["O", 0.813, 0.0228, 0.658], ["O", 0.0399, 0.8087, 0.218], ["O", 0.5002, 0.3621, 0.6109], ["O", 0.1216, 0.0506, 0.0303], ["O", 0.9765, 0.2613, 0.0555], ["Ga", 0.2853, 0.2323, 0.8164], ["O", 0.3395, 0.9325, 0.0944], ["O", 0.6942, 0.2268, 0.6951], ["Ga", 0.8163, 0.4609, 0.8463], ["O", 0.0204, 0.7739, 0.7073], ["Ga", 0.3206, 0.9613, 0.2525], ["O", 0.3031, 0.7654, 0.6695], ["O", 0.1578, 0.9411, 0.8421], ["Ga", 0.1039, 0.045, 0.3976], ["O", 0.7605, 0.182, 0.1507], ["O", 0.8331, 0.9418, 0.094], ["O", 0.7468, 0.319, 0.9251], ["Ta", 0.5264, 0.3958, 0.0066], ["O", 0.5971, 0.07, 0.2835], ["Ga", 0.1509, 0.5778, 0.8936], ["O", 0.9599, 0.413, 0.7865], ["O", 0.9361, 0.9386, 0.8745], ["Ga", 0.3538, 0.6256, 0.0468], ["O", 0.6362, 0.9352, 0.5285], ["Ga", 0.0438, 0.8236, 0.8562], ["O", 0.8313, 0.6857, 0.1419], ["O", 0.1312, 0.438, 0.97], ["O", 0.0119, 0.0796, 0.2547], ["O", 0.4031, 0.8917, 0.889], ["O", 0.285, 0.6615, 0.8984], ["O", 0.6285, 0.8697, 0.0824], ["O", 0.6323, 0.3104, 0.3519], ["Ga", 0.5238, 0.2872, 0.4647], ["Ga", 0.4837, 0.7188, 0.308], ["Ga", 0.0481, 0.068, 0.8785], ["Ga", 0.7986, 0.9363, 0.7988], ["O", 0.3367, 0.6908, 0.3645], ["Ga", 0.4138, 0.0713, 0.6199], ["O", 0.1864, 0.2797, 0.1576], ["O", 0.3612, 0.1254, 0.2498], ["Ga", 0.2821, 0.2672, 0.296], ["O", 0.532, 0.1319, 0.51], ["O", 0.5329, 0.0514, 0.7272], ["O", 0.5084, 0.5334, 0.3285], ["Ga", 0.0716, 0.2699, 0.4749], ["Ga", 0.786, 0.193, 0.8256], ["O", 0.5137, 0.2853, 0.1278], ["O", 0.7519, 0.6095, 0.8986], ["Ga", 0.3914, 0.7492, 0.8072], ["O", 0.8838, 0.4637, 0.0017], ["O", 0.3862, 0.954, 0.516]]}, "run_times": ["r²SCAN and HSE06 on the channel in our DFT code, 2 runs (3 to 12 atoms): 10 to 58 s each on 16 vCPUs (AMD EPYC).", "melt, quench and vibrations of the glass with PET-MAD, 6 runs (120 atoms): 2,611 to 5,065 s each on 4 vCPUs (AMD EPYC).", "r²SCAN relaxation of the glass in our DFT code, 6 runs (120 atoms): 136 to 478 s each on 16 vCPUs (AMD EPYC, Intel Xeon).", "levels of the glass in our DFT code, once with HSE06 and twice with dielectric-dependent PBE0, 6 runs (120 atoms): 366 to 683 s each on 16 vCPUs (AMD EPYC).", "melt and quench of the film with PET-MAD, 16 runs (152 atoms): 1,790 to 2,991 s each on 4 vCPUs (AMD EPYC).", "relaxation of the sheet on the film with PET-MAD and D3, 16 runs (188 atoms): 511 to 848 s each on 4 vCPUs (AMD EPYC).", "r²SCAN+rVV10 relaxation of the stack in our DFT code, 16 runs (188 atoms): 92 to 250 s each on 16 vCPUs (AMD EPYC, Intel Xeon)."]}